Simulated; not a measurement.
{"formula": "CaGa2MoO6", "space_group": "C2/c", "property": "electric field gradients and quadrupole couplings", "method": {"name": "r²SCAN+U (U = 2.7 eV on Mo)", "program": "dft", "known_error": "In our tests on 74 crystals, none a known magnet or with a U, 83 quadrupole couplings lay typically 10% from the measured ones, but small ones can be far off, and in four salts with nearly degenerate d orbitals Fe's Mössbauer splittings were mostly 1.6 to 3 times too large."}, "notes": ["The gradients are for atoms at rest. Vzz is the tensor's principal value of largest size. A coupling is the size of eQVzz/h, for the isotope's tabulated quadrupole moment Q (Stone, IAEA, INDC(NDS)-0833, 2021). A site's number counts its element's sites in the structure's order.", "The gradients are those of the magnetic state, whose order, uneven filling of the orbitals or slight distortion can give a site a gradient or an asymmetry that the structure's symmetry forbids. Where it makes a site's atoms differ, the largest is given. An NQR line leaves out the hyperfine field of that order, which would split it.", "The remaining notes are on the crystal's structure and ground state.", "The gap in r²SCAN+U may be too narrow, but a U on Mo or W can also open a gap in a crystal that is really a metal.", "r²SCAN+U can choose the wrong magnetic order, or give one to a crystal that really has none."], "caution": "Some of these results are doubtful; see the notes after them.", "structure": {"cell": {"a": 9.644, "b": 9.565, "c": 5.421, "beta": 98.72}, "sites": [["Ca", "4e", 0, 0.0893, 0.25], ["Ga", "8f", 0.187, 0.4089, 0.2988], ["Mo", "4e", 0, 0.7227, 0.25], ["O", "8f", 0.1054, 0.2729, 0.0902], ["O", "8f", 0.1214, 0.1125, 0.646], ["O", "8f", 0.139, 0.4242, 0.6224]], "relaxed_in": "r²SCAN+U (U = 2.7 eV on Mo)", "starting_structure": "a calculated one from the Alexandria database"}, "values": {"sites": {"Ca": {"Vzz_1e21_V_per_m2": 3.22, "asymmetry": 0.68, "isotope": "43Ca", "quadrupole_coupling_size_MHz": 3.18, "highest_NQR_line_MHz": 0.648}, "Ga": {"Vzz_1e21_V_per_m2": -4.57, "asymmetry": 0.8, "Vzz_axis": "at 32° to its shortest bond (to O)", "isotope": "69Ga", "quadrupole_coupling_size_MHz": 18.9, "highest_NQR_line_MHz": 10.4}, "Mo": {"Vzz_1e21_V_per_m2": 16.0, "asymmetry": 0.11, "isotope": "95Mo", "quadrupole_coupling_size_MHz": 8.51, "highest_NQR_line_MHz": 2.55}, "O1": {"Vzz_1e21_V_per_m2": 6.56, "asymmetry": 0.43, "isotope": "17O", "quadrupole_coupling_size_MHz": 4.06, "highest_NQR_line_MHz": 1.18}, "O2": {"Vzz_1e21_V_per_m2": 7.08, "asymmetry": 0.53, "isotope": "17O", "quadrupole_coupling_size_MHz": 4.38, "highest_NQR_line_MHz": 1.25}, "O3": {"Vzz_1e21_V_per_m2": -9.24, "asymmetry": 0.38, "isotope": "17O", "quadrupole_coupling_size_MHz": 5.72, "highest_NQR_line_MHz": 1.67}}}, "ground_state": {"method": "r²SCAN+U", "program": "dft", "energy_above_hull_meV_per_atom": 57, "magnetic_order": "antiferromagnetic"}, "notes_on_the_results": {"notes": ["By Löwdin's projections, Ga's p orbital along the axis of Vzz holds 0.44 electrons, and the two across it 0.42 each on average. These counts move charge from anions to cations, so they compare only between sites with like neighbours, and to about 0.03 electron. In our tests an imbalance of under 0.2 electron followed the gradient poorly.", "Where the asymmetry is near 1, Vzz's sign and axis say little.", "The remaining notes are on the crystal's structure and ground state.", "The electrons with a U may settle in several states, and this is the lowest that a search found in this cell."]}, "run_times": {"this_property": ["r²SCAN+U single point with electric field gradients (20 atoms, 160 k-points, spin-polarised): 74 s on 16 vCPUs (AMD EPYC).", "r²SCAN+U single point (20 atoms, 160 k-points, spin-polarised): 70 s on 16 vCPUs (AMD EPYC).", "Together these used 38 vCPU-minutes."]}}